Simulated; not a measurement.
{"formula": "CuGaSe2", "space_group": "I-42d", "property": "the electronic and static permittivities, Born charges and optical vibrations at Γ", "method": {"name": "the dielectric response, starting from the crystal as relaxed in r²SCAN+D3", "program": "our DFT code", "as_run": ["Our DFT code calculated the response to a field and the vibrations at Γ by perturbation theory in r²SCAN+D3, for the relaxed crystal. The k-mesh may be coarse for the vibrations. It wasn't refined further, since a small error in their forces would change the static permittivity by under 4%."], "in_general": "Perturbation theory gives the electronic permittivity and, except in most magnets, the Born charges. Where it can't take the ground state's functional, another stands in. Harmonic vibrations give the ions' part. Against measurements, r²SCAN's electronic permittivity was typically 5% off (HSE06's 2%), at worst 31% high or 66% low, and the top frequency 3%. Across 120 crystals, r²SCAN's static permittivity was typically 4% off below 20, and 21% above. Our DFT code gives the electrons' response and force constants. A repeat uses VASP. Our own scripts take slopes where runs give only forces or Berry phases, impose symmetry and sum rules, find the modes, and apply Gonze and Lee's formulas.", "caveats": ["In our tests r²SCAN's ε∞ was 7% above measurement in GaAs, but 29% in Cu₂O, whose band edge has d states."]}, "caution": "Some of these results are doubtful; see the notes after them.", "structure": {"cell": {"a": 5.577, "c": 11.036}, "sites": [["Cu", "4a", 0, 0, 0], ["Ga", "4b", 0, 0, 0.5], ["Se", "8d", 0.2459, 0.25, 0.125]], "relaxed_in": "r²SCAN+D3", "starting_structure": "a measured one from the Crystallography Open Database"}, "values": {"electronic_permittivity": null, "static_permittivity": null, "refractive_index": null, "birefringence": null, "lowest_optical_vibration_at_Γ_in_cm⁻¹": null, "highest_vibration_at_Γ_without_the_longitudinal_shift_in_cm⁻¹": null, "highest_vibration_at_Γ_with_the_longitudinal_shift_in_cm⁻¹": null}, "notes_on_the_results": {"notes": ["Our DFT code calculated the response to a field and the vibrations at Γ by perturbation theory in r²SCAN+D3, for the relaxed crystal. The k-mesh may be coarse for the vibrations. It wasn't refined further, since a small error in their forces would change the static permittivity by under 4%.", "This tool's values are printed only as calculated, and are too unsure to count as results. The response to a field didn't converge with the k-points. Our DFT code puts the error of ε∞ at 0.52.", "Electronic permittivity ε∞, with the ions held: 9.38 in the plane of a and b and 9.49 along c, with a mean of 9.42. Well below the gap and above the vibrations, the mean gives a refractive index of 3.069, and the birefringence is 0.018, with the higher index for a field along c. In r²SCAN+D3, whose gaps are usually too narrow, the least direct gap is only 0.64 eV, so the index and the figures that follow from it may be too large. In our tests r²SCAN's ε∞ was 7% above measurement in GaAs, but 29% in Cu₂O, whose band edge has d states.", "Born charges in e, as means over directions: Cu +0.84, Ga +2.67, Se −1.76 (principal values −2.63, −1.46 and −1.18).", "Static permittivity, with the ions free and the cell held: 11.4 in the plane of a and b and 12.2 along c, with a mean of 11.6. Of the 2.23 that the ions add to the mean, 0.60 comes from the vibration at 243 cm⁻¹ (kinetic energy 54% Se and 46% Ga), 0.47 from that at 246 cm⁻¹ (61% Se and 39% Ga) and 0.44 from that at 246 cm⁻¹ (59% Ga and 40% Se). The lowest vibration that adds 0.1 or more is at 197 cm⁻¹ (55% Se and 38% Cu), and adds 0.36. The polar vibrations' mean frequency, weighted by what each adds and taken over inverse squares, is 226 cm⁻¹. That leaves out those under 160 cm⁻¹, which together add only 0.07.", "Optical vibrations at Γ, without the longitudinal shift, in cm⁻¹: 64* (×2), 84*, 93, 96* (×2), 160* (×2), 179, 185, 187, 197*, 199* (×2), 206, 243* (×2), 246* (×2), 246*, 251. Those marked * are infrared-active. The lowest one's kinetic energy is 52% Cu and 38% Se, and the highest one's 54% Ga and 46% Se. With the field that a long polar wave brings, the highest frequency in any direction is 267 cm⁻¹, and that vibration's kinetic energy is 54% Se and 46% Ga."], "on_the_method": {"caveats": ["This tool's values are printed only as calculated, and are too unsure to count as results.", "In r²SCAN+D3, whose gaps are usually too narrow, the least direct gap is only 0.64 eV, so the index and the figures that follow from it may be too large."]}}, "run_times": {"this_calculation": ["Our DFT code, r²SCAN+D3 DFPT Γ-point phonons, permittivity and Born charges with their ground state (8 atoms, 245 k-points, 576-point k-mesh for the field's response in a reduced basis): 9.0 min on 16 vCPUs (AMD EPYC).", "Our DFT code, r²SCAN+D3 DFPT permittivity and Born charges with their ground state (8 atoms, 864 k-points, 1,728-point k-mesh for the field's response in a reduced basis): 15 min on 16 vCPUs (Intel Xeon).", "Together these used 6.5 vCPU-hours."]}}